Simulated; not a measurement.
{"property": "XPS core-level shifts at a defect", "host": "zinc-blende GaAs", "formula": "GaAs", "space_group": "F-43m", "defect": "N on a site of As next to a vacancy of As", "symbol": "N_As–v_As(-1)", "charge": -1, "series": ["Core-level shifts of N in zinc-blende GaAs", "Core-level shifts of the host's atoms around a guest on a site of As next to a vacancy of As in zinc-blende GaAs"], "method": "Every value is calculated by DFT, and not measured, in the plane-wave PAW program VASP 6.6.1. The cell has 216 sites, on a lattice from r²SCAN in our DFT code, with one mean-value k-point, a cutoff of 410 eV, a finer grid for the density than usual and the PAW files As_GW, Ga_GW and N. The Ga that gets a hole has Ga_d_GW instead, whose d shell is in the valence, both with the hole and without, but not in the relaxation or the table of atoms. The start is the lowest state of this charge in an earlier search of many sites, shapes and spins, in r²SCAN and HSE06. Its relaxation is in the meta-GGA r²SCAN, as a closed shell. That state's bonds, charges and core levels are used to choose at most three atoms, within 5.5 Å of the defect. On that structure, r²SCAN, the screened hybrid HSE06 and the GGA PBEsol give each one's binding energy as the difference of two total energies (ΔSCF), without and with a whole core hole. Its electron leaves the cell, the valence electrons relax, and the atoms and the other core electrons are held. The hole has no spin, and there is no spin–orbit coupling. Such an energy holds a constant of the PAW file, so only its shift is given, from a reference in the same supercell. Our own code aligns each cell with the perfect one by its far atoms' core levels, and takes out the potential of a charged defect's images, as Kumagai and Oba's point charges (Phys. Rev. B 89, 195205) in the crystal's calculated static permittivity. Bader charges are from critic2, with the smooth valence density summed in the whole density's basins, so they can differ from all-electron ones. The warm-ups start from neutral atoms' density, which in a charged cell draws a harmless warning from VASP's mixer (BRMIX).", "definitions": "A positive shift is to a higher binding energy. It's that between two peaks of one sample, with one Fermi level, in the limit of few defects. A defect that moves the Fermi level also moves all the peaks together, which isn't counted. A charged defect's own potential is counted, with no screening by free carriers or by a nearby defect of the other sign. The initial-state part is from the Kohn–Sham core level in the ground state, and the screening part is the rest, which is negative where the electrons screen the hole better than at the reference. The final state is the one that an SCF with a closed shell reached, and there are no satellites, widths or intensities. Few atoms lie beside a dilute defect, so a shift doesn't show that its peak could be seen. A small v is a vacancy.", "lab_check": "This method missed its lab check, whose mark was a mean miss of 25%. On 36 shifts of a host's atom with one or two known bonds changed, r²SCAN's mean miss was 0.63 eV, or 56% of the measured shifts' mean size (59% in HSE06 and 52% in PBEsol). Of the 34 that were measured at 0.3 eV or more, it gave 33 the right sign and 1 almost no shift, but it gave the smaller shift of Si–H in silicon the wrong sign. All are lines of O, C, Si, Ge or As, so no metal's line was checked, and none was measured at a lone defect in a bulk crystal. They are of the same bond at a surface, at an interface or in a film, where its strain, screening and charge differ. Our shift was too large in 13 of the 14 where our defect was charged (mostly O–H), and too small in 15 of the 22 where it was neutral. On 6 shifts between two forms of a guest, mostly in heavily doped or implanted samples, r²SCAN's mean miss was 2.55 eV (89%), with every sign right. Most of that miss is from two shifts in SiO₂ between forms of opposite charge, which it made about 2.5 times too large.", "known_error": "In our tests in r²SCAN, a cell about twice as large moved 35 shifts at 16 charged defects by a mean 0.02 eV (1.5% of their mean size) and at most 0.08, and 12 shifts at 6 neutral ones by a mean 0.04 eV (6%) and at most 0.15, at a deep defect in silicon. A cutoff of 600 eV with harder PAW files for the light elements moved 20 shifts by a mean 0.01 eV (0.7%). Like atoms' core levels in the perfect cells differ by up to 0.04 eV, and mostly by under 0.01, so a shift of under 0.1 eV means little. Searching 61 defects again, with three times the random moves, found a lower state at 7 of their 183 stable charges (4%).", "notes": ["With one k-point, atoms that should be alike beside a deep defect in silicon can differ in their places and shifts, and the most shifted of them is the one given. This host's narrow gap probably gives it the same error.", "This PAW file for As freezes the shallow 3d shell that holds the hole, which can put its shifts off, above all beside O or F. "], "lines": [{"line": "N 1s", "atom": "N1", "which": "the defect's own N", "neighbours_in_r²SCAN": "4 Ga at 2.04 to 2.11 Å", "Bader_charge_in_r²SCAN_e": -1.35, "against": "the line of N_As(0) in the same crystal", "shift_eV": {"r²SCAN": -0.43, "HSE06": -0.44, "PBEsol": -0.41}, "agreement_between_methods": "The three methods agree on the sign. They span 0.03 eV, or 7% of their mean size.", "parts_in_r²SCAN_eV": {"initial_state": -0.4, "screening": -0.03}, "alignment_and_images_included_in_r²SCAN_eV": -0.21, "reference_sites_in_r²SCAN": [{"neighbours": "4 Ga at 2.07 Å", "Bader_charge_e": -1.34}]}, {"line": "Ga 2p", "atom": "Ga8", "which": "the Ga whose bonds the defect changes most, or one of several such, which is on or near a site of its own, 2.1 Å from the nearest part of the defect", "neighbours_in_r²SCAN": "1 N at 2.11 Å, 2 As at 2.54 to 2.72 Å and 1 Ga at 2.86 Å", "Bader_charge_in_r²SCAN_e": 0.63, "against": "the line of Ga in the perfect crystal", "shift_eV": {"r²SCAN": -0.31, "HSE06": -0.27, "PBEsol": -0.32}, "agreement_between_methods": "The three methods agree on the sign. They span 0.05 eV, or 17% of their mean size.", "parts_in_r²SCAN_eV": {"initial_state": -0.27, "screening": -0.04}, "alignment_and_images_included_in_r²SCAN_eV": -0.24, "reference_sites_in_r²SCAN": [{"neighbours": "4 As at 2.45 Å", "Bader_charge_e": 0.67}]}, {"line": "As 3d", "atom": "As17", "which": "of the As at and around the defect, the one with the largest initial-state shift, which is on or near a site of its own, 3.9 Å from the nearest part of the defect", "neighbours_in_r²SCAN": "4 Ga at 2.43 to 2.54 Å", "Bader_charge_in_r²SCAN_e": -0.68, "against": "the line of As in the perfect crystal", "shift_eV": {"r²SCAN": -0.43, "HSE06": -0.43, "PBEsol": -0.41}, "agreement_between_methods": "The three methods agree on the sign. They span 0.02 eV, or 5% of their mean size.", "parts_in_r²SCAN_eV": {"initial_state": -0.35, "screening": -0.08}, "alignment_and_images_included_in_r²SCAN_eV": -0.24, "reference_sites_in_r²SCAN": [{"neighbours": "4 Ga at 2.45 Å", "Bader_charge_e": -0.67}]}], "structure_in_r²SCAN": {"shape": "One N lies on a 4-fold site of As, with 4 Ga at 2.04 to 2.11 Å. A 4-fold site of As is empty, 4.07 Å from the N. Of the host's other atoms, these have drawn together: Ga–Ga from 4.01 to 2.86 Å and Ga–Ga from 4.01 to 2.80 Å.", "largest_force_eV_per_Å": 0.03, "triplet_above_the_closed_shell_at_this_structure_and_k_point_eV": 1.0, "references": {"N_As(0)": "One N lies on a 4-fold site of As, with 4 Ga at 2.07 Å."}, "primitive_cell_Å": ["2.8340 -2.8341 0.0000", "-2.8340 0.0000 -2.8340", "2.8340 2.8341 0.0000"], "supercell_matrix": [[3, 6, 3], [3, 0, 3], [3, 0, -3]], "nearest_image_Å": 17}, "run_times": ["r²SCAN relaxation in VASP, with core levels and a triplet's single point, 2 runs (215 to 216 atoms): 1,575 to 2,160 s each on 16 vCPUs (AMD EPYC, Intel Xeon).", "r²SCAN relaxation of the perfect cell in VASP, with core levels (216 atoms): 655 s on 16 vCPUs (AMD EPYC).", "r²SCAN single point in VASP, and its Bader charges in critic2, 3 runs (215 to 216 atoms): 976 to 1,237 s each on 16 vCPUs (AMD EPYC, Intel Xeon).", "r²SCAN single points without a core hole and with each, in VASP, from a semilocal warm-up, 5 runs (215 to 216 atoms): 730 to 1,392 s each on 16 vCPUs (AMD EPYC).", "HSE06 single point without a core hole, in VASP, from a semilocal warm-up, 5 runs (215 to 216 atoms): 1,531 to 3,233 s each on 16 vCPUs (AMD EPYC, Intel Xeon).", "HSE06 single point with a core hole, in VASP, from a semilocal warm-up, 6 runs (215 to 216 atoms): 1,613 to 3,195 s each on 16 vCPUs (AMD EPYC, Intel Xeon).", "PBEsol single points without a core hole and with each, in VASP, from a semilocal warm-up, 5 runs (215 to 216 atoms): 564 to 703 s each on 16 vCPUs (AMD EPYC).", "PBEsol single point without a core hole, in VASP, from a semilocal warm-up (216 atoms): 140 s on 16 vCPUs (Intel Xeon)."]}